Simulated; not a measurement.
{"formula": "Cs2KV3F12", "space_group": "P-1", "property": "magnetic ground state among collinear orders", "method": {"name": "r²SCAN+U (U = 1 eV on V)", "program": "dft", "known_error": "On oxides and halides with a U in our tests, it told rightly whether a magnet has a net moment or is an antiferromagnet in 158 of 184, missed measured ordered moments by 0.3 μB on average, and gave an order to 10 of 11 that really have none. Its competing phases and elements may have used any of our builds. Put on one zero, their energies agreed within 0.13 meV per atom in nine of ten, but about one magnetic run in fifty ended in another state."}, "notes": ["The moments are spins alone, and a site's is that within a sphere whose radius is about 0.4 of its atom's shortest bond.", "A label such as V1 counts that element's sites, in the structure's order.", "In our tests on five chlorides and bromides, the gap in r²SCAN with a U was up to 1.5 eV too narrow. We have tested no fluoride, whose gap may be several eV too narrow.", "With a U, an order of the d orbitals can distort a crystal far more than it really does."], "caution": "Some of these results are doubtful; see the notes after them.", "values": {"magnetic_order": "ferromagnetic", "kind_of_order_is_decided_in_this_method": false, "net_moment_μB_per_formula_unit": 6.0, "magnetisation_T": 0.23, "site_moments_μB": {"V1": 1.5, "V3": 1.51, "V2": 1.51}, "list_of_orders": [{"order": "parallel spins", "energy_meV_per_magnetic_atom": 0}, {"order": "spins opposed in none of the V–V pairs at 3.76 Å and all at 6.57 Å", "energy_meV_per_magnetic_atom": 0.0}, {"order": "spins opposed in 1/3 of the V–V pairs at 3.76 Å and 1/6 at 6.57 Å", "energy_meV_per_magnetic_atom": 2.3}, {"order": "spins opposed in 1/3 of the V–V pairs at 3.76 Å and 1/3 at 6.57 Å", "energy_meV_per_magnetic_atom": 2.3}]}, "structure": {"cell": {"a": 7.386, "b": 7.485, "c": 7.496, "alpha": 60.13, "beta": 62.26, "gamma": 62.14}, "sites": [["Cs", "2i", 0.1517, 0.6259, 0.633], ["K", "1a", 0, 0, 0], ["V", "1d", 0.5, 0, 0], ["V", "1e", 0.5, 0.5, 0], ["V", "1f", 0.5, 0, 0.5], ["F", "2i", 0.2019, 0.0494, 0.5872], ["F", "2i", 0.2026, 0.5861, 0.0466], ["F", "2i", 0.205, 0.1273, 0.1081], ["F", "2i", 0.4433, 0.7303, 0.1018], ["F", "2i", 0.4528, 0.1013, 0.7163], ["F", "2i", 0.4623, 0.3101, 0.2999]], "relaxed_in": "r²SCAN+U (U = 1 eV on V)", "starting_structure": "a calculated one from the Alexandria database"}, "ground_state": {"method": "r²SCAN+U", "program": "dft", "energy_above_hull_meV_per_atom": 0}, "notes_on_the_results": {"notes": ["By their coarse meshes of k-points, the list's energies can be several meV off.", "The crystal's relaxation began in space group R-3m with 18 atoms in the primitive cell, and didn't keep that symmetry.", "The magnetic order is undecided, since an order that lay near or below parallel spins in rougher runs has no final run on this structure. The values are for the lowest that has one. The pairs that F bridges at over 140° are V–F–V at 3.75 Å (142 to 144°).", "This is the lowest state found from nine collinear starts. The list's distances and energies, per V, are from rougher runs with fewer k-points, on the structure to which parallel spins first relaxed. With the two compared states relaxed and with the full k-points, the best other state (spins opposed in 1/3 of the pairs at 3.76 Å and 1/6 at 6.57 Å) lies 1.5 meV per V higher. The list leaves out further states, from +4.3 up.", "Parallel spins gain 14.7 meV per V by a distortion that changes the crystal's symmetry, to which an opposed order led.", "Another order, which lay level with parallel spins in the rougher runs, has no final run on this state's structure. So their lead may be smaller.", "The electrons with a U may settle in several states, and this is the lowest that a search found in this cell. The orbitals with a U have less symmetry than the starting structure, and the atoms were free to follow."]}}